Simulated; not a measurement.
{"formula": "Ba4Sn2O", "space_group": "P2_1/m", "property": "electric field gradients and quadrupole couplings", "method": {"name": "r²SCAN", "program": "dft", "known_error": "In our tests on 74 crystals, 83 quadrupole couplings of various elements lay typically 10% from the measured ones, and within 25% four times in five, though small ones can be far off."}, "notes": ["The gradients are for atoms at rest. Vzz is the tensor's principal value of largest size. A coupling is the size of eQVzz/h, for the isotope's tabulated quadrupole moment Q (Stone, IAEA, INDC(NDS)-0833, 2021). A site's number counts its element's sites in the structure's order.", "Spin–orbit coupling is left out, which can move the gradients at and beside Sn. In our tests it moved some heavy elements' by next to nothing, and Bi's in Bi₂Se₃ by over half."], "caution": "Some of these results are doubtful; see the notes after them.", "values": {"sites": {"Ba1": {"Vzz_1e21_V_per_m2": -13.0, "asymmetry": 0.72, "isotope": "137Ba", "quadrupole_coupling_size_MHz": 74.5, "highest_NQR_line_MHz": 40.3}, "Ba2": {"Vzz_1e21_V_per_m2": -20.5, "asymmetry": 0.04, "isotope": "137Ba", "quadrupole_coupling_size_MHz": 117, "highest_NQR_line_MHz": 58.5}, "Ba3": {"Vzz_1e21_V_per_m2": 4.74, "asymmetry": 0.4, "isotope": "137Ba", "quadrupole_coupling_size_MHz": 27.0, "highest_NQR_line_MHz": 13.9}, "Sn1": {"Vzz_1e21_V_per_m2": 14.0, "asymmetry": 0.99}, "Sn2": {"Vzz_1e21_V_per_m2": 19.7, "asymmetry": 0.14}, "O": {"Vzz_1e21_V_per_m2": -0.69, "asymmetry": 0.21, "Vzz_axis": "towards a neighbouring Ba", "isotope": "17O", "quadrupole_coupling_size_MHz": 0.425, "highest_NQR_line_MHz": 0.126}}}, "structure": {"cell": {"a": 8.376, "b": 7.612, "c": 8.923, "beta": 104.19}, "sites": [["Ba", "2e", 0.076, 0.25, 0.377], ["Ba", "2e", 0.5858, 0.25, 0.4387], ["Ba", "4f", 0.2723, 0.0026, 0.0656], ["Sn", "2e", 0.3591, 0.25, 0.7425], ["Sn", "2e", 0.9981, 0.25, 0.7585], ["O", "2e", 0.3152, 0.25, 0.2511]], "relaxed_in": "r²SCAN", "starting_structure": "a calculated one from the Alexandria database"}, "ground_state": {"method": "r²SCAN", "program": "dft", "energy_above_hull_meV_per_atom": 90, "magnetic_order": "none"}, "notes_on_the_results": {"notes": ["By Löwdin's projections, O's p orbital along the axis of Vzz holds 1.66 electrons, and the two across it 1.65 each on average. These counts move charge from anions to cations, so they compare only between sites with like neighbours, and to about 0.03 electron. In our tests an imbalance of under 0.2 electron followed the gradient poorly.", "At Ba1, Ba2, Ba3, Sn1 and Sn2, a coarser mesh of k-points may change the gradient by up to a quarter, or by 0.04 × 10²¹ V/m² where it is small.", "Where the asymmetry is near 1, Vzz's sign and axis say little.", "The remaining notes are on the crystal's structure and ground state.", "The ground state's bands, in r²SCAN, touch or overlap only slightly, and that functional can close a real gap."]}, "run_times": {"this_property": ["r²SCAN single point with electric field gradients, 2 runs (14 atoms): 15 s (168 k-points) and 28 s (336 k-points) on 16 vCPUs (AMD EPYC).", "r²SCAN single point (14 atoms, 168 k-points): 24 s on 16 vCPUs (AMD EPYC).", "Together these used 18 vCPU-minutes."]}}